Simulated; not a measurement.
{"formula": "Au3SnP7", "space_group": "P2_1/m", "property": "Seebeck coefficient against doping and temperature", "of": {"carriers": "holes"}, "method": {"name": "Boltzmann equation at a constant relaxation time, on HSE06's bands with spin–orbit coupling, as our own script fitted them to its levels and r²SCAN's", "program": "The DFT code and BoltzTraP2 26.3.1", "known_error": "In our tests on five undoped semimetals at 300 K, it had the wrong sign in two, and missed the measured coefficients by 8 to 79 μV/K, while it gave another, Fe₂VAl, a false gap of about 1 eV. In later tests with the DFT code on ScAs and WSi₂, whose bands overlap by over 1 eV, it had the right signs, and missed their small coefficients by up to 7 μV/K. In our tests on 16 doped crystals with gaps under 1 eV in r²SCAN, it missed 66 measured coefficients by 20 μV/K in the median, and nine in ten by under 70. Our checks add no k-points between the lines that a note describes, so a value can occasionally be off by several times what they show, above all where many bands cross near an edge, as in a supercell."}, "notes": ["The undoped values hang on the gap, and the coefficient above all on the assumption that electrons and holes have the same relaxation time. At 300 K they hold only for a perfect crystal, since a real one's defects can outnumber so few carriers.", "Each mass is that of one parabolic band with as many holes and the same conductivity or Seebeck coefficient. Those are of the holes alone, and count the undoped crystal's own among them.", "The values without an axis are for grains of all orientations side by side. In so low a symmetry the axes are the conductivity's principal ones, which are found anew at each doping and temperature.", "While one sign of carrier conducts, the coefficient depends on how the relaxation time changes with energy, and not on its length. The second set of values has scattering in proportion to the density of states, which in doped crystals missed measurements by more, nearly always falling short, and sometimes had the wrong sign.", "The highest power factor is sought among the dopings of 10¹⁷ to 10²¹ per cm³ that give the coefficient the carriers' own sign, and leave the Fermi level within 0.5 eV of the gap.", "Doping only moves the Fermi level in the static crystal's bands, which is crude at 10²¹ per cm³. Phonon drag and polarons are left out, and whether the crystal can be so doped or so heated isn't calculated."], "caution": "Some of these results are doubtful; see the notes after them.", "structure": {"cell": {"a": 6.331, "b": 11.06, "c": 6.449, "beta": 108.72}, "sites": [["Au", "2e", 0.0715, 0.25, 0.3157], ["Au", "4f", 0.3146, 0.6, 0.6881], ["Sn", "2e", 0.69, 0.25, 0.9585], ["P", "2e", 0.2635, 0.25, 0.7146], ["P", "4f", 0.1653, 0.0788, 0.8337], ["P", "4f", 0.2004, 0.5882, 0.2908], ["P", "4f", 0.2812, 0.0917, 0.195]], "relaxed_in": "r²SCAN", "starting_structure": "a calculated one from the Materials Project"}, "values": {"net_doping_per_cm3": [1e+18, 1e+19, 1e+20, 1e+21], "seebeck_coefficient_microvolt_per_K": {"300 K": [469, 277, 118, 23], "600 K": [314, 369, 187, 46], "900 K": [-15, 257, 228, 68]}, "seebeck_coefficient_with_scattering_by_density_of_states_microvolt_per_K": {"300 K": [400, 209, 71, 7], "600 K": [117, 305, 142, 18], "900 K": [-154, 109, 181, 31]}, "seebeck_coefficient_by_axis_microvolt_per_K": {"best conducting": {"300 K": [477, 285, 123, 16], "600 K": [446, 375, 188, 34], "900 K": [188, 340, 225, 51]}, "second": {"300 K": [467, 275, 120, 31], "600 K": [106, 376, 193, 60], "900 K": [-363, 324, 241, 87]}, "third": {"300 K": [425, 230, 59, 56], "600 K": [null, 285, 146, 104], "900 K": [229, -178, 214, 139]}}, "conductivity_over_relaxation_time_1e18_per_ohm_m_s": {"300 K": [0.068, 0.67, 6.0, 44], "600 K": [0.089, 0.59, 5.6, 43], "900 K": [0.56, 0.74, 5.2, 41]}, "conductivity_over_relaxation_time_by_axis_1e18_per_ohm_m_s": {"best conducting": {"300 K": [0.14, 1.4, 13, 87], "600 K": [0.17, 1.3, 12, 83], "900 K": [0.8, 1.4, 11, 78]}, "second": {"300 K": [0.046, 0.45, 4.0, 35], "600 K": [0.054, 0.4, 3.8, 35], "900 K": [0.63, 0.47, 3.7, 34]}, "third": {"300 K": [0.023, 0.21, 1.2, 9.0], "600 K": [0.048, 0.13, 0.93, 9.5], "900 K": [0.24, 0.34, 0.89, 10]}}, "undoped_seebeck_coefficient_microvolt_per_K": {"300 K": -161, "600 K": -91, "900 K": -58}, "undoped_seebeck_coefficient_with_scattering_by_density_of_states_microvolt_per_K": {"300 K": -358, "600 K": -262, "900 K": -181}, "undoped_seebeck_coefficient_by_axis_microvolt_per_K": {"best conducting": {"300 K": 229, "600 K": 173, "900 K": 148}, "second": {"300 K": -766, "600 K": -482, "900 K": -368}, "third": {"300 K": 632, "600 K": 315, "900 K": 191}}, "undoped_conductivity_over_relaxation_time_1e18_per_ohm_m_s": {"300 K": 0.00029, "600 K": 0.073, "900 K": 0.56}, "undoped_conductivity_over_relaxation_time_by_axis_1e18_per_ohm_m_s": {"best conducting": {"300 K": 0.0004, "600 K": 0.099, "900 K": 0.77}, "second": {"300 K": 0.00039, "600 K": 0.094, "900 K": 0.7}, "third": {"300 K": 0.0001, "600 K": 0.026, "900 K": 0.23}}, "undoped_carriers_of_each_sign_per_cm3": {"300 K": 1800000000000000.0, "600 K": 4.8e+17, "900 K": 4.2e+18}, "fermi_level_below_the_valence_band_top_eV": {"300 K": [-0.07, -0.01, 0.08, 0.36], "600 K": [-0.2, -0.09, 0.05, 0.35], "900 K": [-0.25, -0.18, 0.01, 0.34]}, "conductivity_mass_in_electron_masses": {"300 K": [0.41, 0.42, 0.47, 0.64], "600 K": [0.47, 0.48, 0.5, 0.66], "900 K": [0.52, 0.52, 0.54, 0.69]}, "seebeck_mass_in_electron_masses": {"300 K": [0.83, 0.85, 0.95, 0.76], "600 K": [0.9, 0.91, 0.92, 0.77], "900 K": [0.89, 0.89, 0.89, 0.78]}, "highest_power_factor_over_relaxation_time_1e10_W_per_m_K2_s": {"300 K": 8.5, "600 K": 20, "900 K": 31}, "doping_at_that_power_factor_per_cm3": {"300 K": 9e+19, "600 K": 2e+20, "900 K": 2e+20}, "seebeck_coefficient_at_that_power_factor_microvolt_per_K": {"300 K": 125, "600 K": 153, "900 K": 161}, "gap_of_these_bands_eV": 0.47}, "ground_state": {"method": "r²SCAN", "program": "dft", "energy_above_hull_meV_per_atom": 0, "magnetic_order": "none"}, "notes_on_the_results": {"notes": ["The bands are r²SCAN's, corrected by a fit to HSE06's own levels at 37 k-points. Near the edges the fit misses a point that is left out of it by about 5 meV, on average.", "The bands have a gap of 0.47 eV, against a gap of 0.14 eV in r²SCAN with spin–orbit coupling. HSE06 was made self-consistent on a thin k-mesh, which can widen a narrow gap by about 0.05 eV.", "Within 0.3 eV of their top, the valence bands have maxima at a point near k = (0.52, 0, −0.37) (2 valleys) and at the zone-boundary point k = (0.5, 0, −0.5) (one valley, 0.23 eV lower). Here k is in the reciprocal axes of the conventional cell. Valleys with a barrier of under 15 meV between them count as one. Where two bands cross, the interpolation can make the crossing look like a valley.", "The sums count the calculated bands' states within 1.2 eV of the band edges, with BoltzTraP2's limit on the Fermi function's argument (fd._FD_XMAX) set to 60. For the second set, our script finds the mean squared velocity at each energy in bins of 0.005 meV, on up to eight randomly shifted k-meshes.", "BoltzTraP2 interpolated the bands from 1,132 k-points that symmetry leaves distinct, and misses further points near the edges by about 1 meV. The crystal's lattice planes lie up to 11.1 Å apart, so each k-point near a band edge was put on a line of 12 across the zone, at right angles to those planes. As a check, the sums were repeated with lines of half as many, and with a Fourier series that is smoother from one line to the next, each time with other random shifts. That changes the given tables of Seebeck coefficients and conductivities by 5% or less, with a coefficient's size taken as at least 86 μV/K and at most 500. Any that it changes by over 5%, or doesn't give, is null, as is an axis's coefficient wherever its conductivity is. So is any mass or power factor that rests on one, or itself changes by over 10%, or whose best doping isn't settled.", "The undoped crystal's own electrons and holes change the coefficient by 10 μV/K or more up to 10¹⁸ per cm³ at 600 K and up to 10¹⁹ at 900 K, and the second set's often at heavier doping and lower temperature too. Those values, of which some even have their sign reversed, hang on the gap, and on giving electrons and holes the same relaxation time.", "The remaining notes are on the crystal's structure and ground state.", "In r²SCAN, a gap as narrow as this crystal's is often half the real one, or less."]}, "run_times": {"this_property": ["r²SCAN+SOC single point with band energies, 11 runs (22 atoms, 48 k-points): from 23 s (bands at 4 k-points) to 78 s (bands at 65 k-points) on 16 vCPUs (AMD EPYC), summing to 9.5 min.", "Gaussian-process model of a hybrid's correction to the bands, 3 runs: 1 to 2 s each on 4 vCPUs (AMD EPYC), summing to 5 s.", "HSE06+SOC single point with band energies, 5 runs (22 atoms, 12 k-points, bands at 6 k-points, light settings): 85 to 93 s each on 32 vCPUs (AMD EPYC), summing to 7.5 min.", "r²SCAN+SOC single point with band energies, 10 runs (22 atoms, 48 k-points): from 60 s (bands at 69 k-points) to 3.9 min (bands at 70 k-points) on 16 vCPUs (Intel Xeon), summing to 27 min.", "BoltzTraP2, band interpolation and Boltzmann transport, 3 runs (22 atoms, 11 bands): from 11 s to 21 s (both of those: 1,132 irreducible k-points) on 4 vCPUs (AMD EPYC), summing to 45 s.", "BoltzTraP2, band interpolation and search for valleys (22 atoms, 11 bands, 444 irreducible k-points): 7 s on 4 vCPUs (AMD EPYC).", "Together these used 14 vCPU-hours."]}}